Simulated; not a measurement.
{"formula": "InP", "space_group": "P6_3mc", "property": "point defect", "of": {"defect": "N on P's site"}, "method": {"name": "r²SCAN+rVV10 supercell at one k-point, searched from several starting structures in PBEsol, corrected for its size, and set against HSE06's band edges", "program": "VASP 6.6.1, with our DFT code for the band edges and the permittivity, and pydefect 0.10.1 for the correction", "known_error": "This sort of defect wasn't checked systematically, but donors' levels deeper than 0.1 eV were 0.4 eV from measured ones on average, and anion vacancies' 0.6 eV; formation energies were 0.5 eV off for Schottky and Frenkel pairs, nearly all in halides, and a like calculation of neutral oxygen vacancies was 0.8 eV off."}, "notes": ["Charges from +2 to −2 were calculated, in a supercell of 48 atoms whose images lie 10.8 Å apart. There, at one mean-value k-point, away from Γ, VASP relaxed 15 defect structures with PBEsol, and then, with r²SCAN+rVV10, the best at each charge that the defect held. A relaxation stops, often at its first step in the second functional, once it is predicted to gain under 4 meV more in the first or 8 meV in the second, and that gain is counted. One that runs out of steps may have up to 50 meV left. The size correction (after Kumagai and Oba) uses a static permittivity of 11.8 to 12.5 by axis.", "N₂ is taken as no richer than at 1000 K and 1 bar, and all else is at 0 K.", "An electron that might trap itself beside it wasn't sought. Only the nearest neighbours are listed, so longer bonds may be left out.", "The remaining notes are on the crystal's structure and ground state.", "The gap in r²SCAN+rVV10 is typically 20 to 30% too narrow, by our tests."], "caution": "Some of these results are doubtful; see the notes after them.", "structure": {"cell": {"a": 4.155, "c": 6.82}, "sites": [["In", "2b", "1/3", "2/3", 0], ["P", "2b", "1/3", "2/3", 0.3745]], "relaxed_in": "r²SCAN+rVV10", "starting_structure": "a calculated one from the Open Quantum Materials Database"}, "values": {"host_band_gap_eV": 1.48, "stable_charges": [0], "transition_levels": [], "formation_energy_with_fermi_level_at_valence_band_top_eV": {"0": 1.49, "-1": 3.3, "-2": 5.43}, "formation_energy_with_fermi_level_in_mid_gap_eV": 1.49, "growth_for_these_energies": {"favours_the_defect": "most", "chemical_potentials_from_elements_at_0_K_eV": {"N": -1.03, "P": -0.7}, "in_equilibrium_with": ["elemental In", "N₂ gas at 1000 K and 1 bar"]}}, "ground_state": {"method": "r²SCAN+rVV10", "program": "our DFT code", "energy_above_hull_meV_per_atom": 0, "magnetic_order": "none"}, "notes_on_the_results": {"notes": ["Aligned by the mean electrostatic potential, HSE06's valence-band top lies 0.22 eV below r²SCAN+rVV10's, and its conduction-band bottom 0.12 eV above r²SCAN+rVV10's, whose gap is 1.14 eV with the supercell's settings. Unless it is said below, a deep level stays put while those edges move, so its depth changes by that edge's shift.", "The defect is neutral at every Fermi level, with no level in the gap. No negative state was found to be stable in the gap (though the crossing (0/−1) lies only 0.33 eV inside the conduction band).", "At a charge of 0, it has 4 In at 2.25 Å, where P had 4 In at 2.55 Å.", "With the Fermi level at the valence-band top, the formation energy is 3.30 eV at a charge of +2 and 3.87 eV at +1. By these runs those charges are never stable, and in a larger cell the defect may not keep them.", "Another form of this crystal is 5 meV per atom lower, so this one may be unstable to a distortion that this supercell can't hold."]}, "run_times": {"this_property": ["Our DFT code, r²SCAN single point, 2 runs (4 atoms): 5 s (144 k-points) and 6 s (486 k-points) on 4 vCPUs (AMD EPYC).", "Our DFT code, r²SCAN single point with band energies, 3 runs (4 atoms): from 6 s (245 k-points, bands at 4 k-points) to 9 s (144 k-points, bands at 3 k-points) on 4 vCPUs, summing to 23 s.", "Our DFT code, HSE06 single point (4 atoms, 196 k-points): 13 s on 16 vCPUs (AMD EPYC).", "Our DFT code, r²SCAN DFPT Γ-point phonons, permittivity and Born charges with their ground state (4 atoms, 320 k-points, 847-point k-mesh for the density and further k-points of its own for the field's response): 73 s on 4 vCPUs (AMD EPYC).", "pydefect, finite-size charge corrections, 17 runs: 2 s each on 4 vCPUs (AMD EPYC), summing to 34 s.", "Its runs, timed or not, include those on the perfect crystal, and any on an element, but not those behind its hull of competing phases."]}}